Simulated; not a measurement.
{"formula": "SrAg6O4", "space_group": "Pnna", "property": "dielectric response", "method": {"name": "r²SCAN perturbation theory, at 0 K", "program": "dft", "known_error": "In our tests against measurements, in r²SCAN, electronic permittivities over 5, in transition metals' compounds, were typically 16% too high (12 crystals), and static ones under 20 in those compounds were 13% off (10, mostly measured at room temperature)."}, "notes": ["In our tests on crystals that have gaps under 1.5 eV and no Pb or Bi, the electronic permittivity was up to 40% off.", "The indices and the reflectance, at normal incidence, hold well below the gap and above the vibrations, and the polarisability is by Clausius and Mossotti's relation. A single permittivity is a mean over directions, and the single index and the reflectance follow from the mean electronic permittivity. The principal indices are listed lowest first, and the birefringence is their spread.", "Tensors have x along a and y in the plane of a and b, and a Born tensor is that of the atom at its site's listed position, with a row for each direction of the field. An element's sites are numbered in the structure's order.", "The listed frequencies are harmonic, at Γ and transverse, with each degenerate set given once. Stability away from Γ wasn't calculated.", "The remaining notes are on the crystal's structure and ground state.", "r²SCAN puts Cu's and Ag's filled d levels too high, so such a compound's gap is typically 0.8 to 1.5 eV too narrow, and can close."], "caution": "Some of these results are doubtful; see the notes after them.", "structure": {"cell": {"a": 6.497, "b": 12.459, "c": 8.937}, "sites": [["Ag", "4a", 0, 0, 0], ["Ag", "4d", 0.0933, 0.25, 0.25], ["Ag", "8e", 0.076, 0.739, 0.4604], ["Ag", "8e", 0.2076, 0.1212, 0.7355], ["Sr", "4c", 0.25, 0, 0.382], ["O", "8e", 0.0457, 0.6199, 0.917], ["O", "8e", 0.0923, 0.6033, 0.3268]], "relaxed_in": "r²SCAN", "starting_structure": "a measured one from the Crystallography Open Database"}, "values": {"static_permittivity": 13.0, "electronic_permittivity": 6.62, "ionic_permittivity": 6.39, "refractive_index": 2.57, "principal_refractive_indices": [2.565, 2.575, 2.577], "birefringence": 0.012, "reflectance_below_the_gap": 0.194, "electronic_polarisability_Å3_per_formula_unit": 28.1, "static_permittivity_tensor": [[12.8, 0, 0], [0, 15.4, 0], [0, 0, 10.9]], "electronic_permittivity_tensor": [[6.58, 0, 0], [0, 6.64, 0], [0, 0, 6.63]], "born_charges_e": [{"site": "Ag1", "mean": 0.79, "tensor": [[0.46, -0.02, 0.29], [-0.22, 0.99, -0.99], [0.36, -0.66, 0.9]]}, {"site": "Ag2", "mean": 1.25, "tensor": [[1.41, 0, 0], [0, 1.16, -0.19], [0, -0.14, 1.18]]}, {"site": "Ag3", "mean": 0.75, "tensor": [[0.18, 0.09, 0.18], [-0.16, 1.33, 0.7], [0.02, 0.75, 0.75]]}, {"site": "Ag4", "mean": 0.93, "tensor": [[1.39, 0.12, -0.53], [0.13, 0.43, -0.23], [-0.71, -0.08, 0.98]]}, {"site": "Sr", "mean": 2.89, "tensor": [[2.68, 0.22, 0], [-0.05, 3.14, 0], [0, 0, 2.85]]}, {"site": "O1", "mean": -2.18, "tensor": [[-2.09, 0.14, -0.04], [-0.02, -2.27, -0.19], [0.34, -0.24, -2.18]]}, {"site": "O2", "mean": -1.97, "tensor": [[-1.76, -0.05, -0.12], [-0.04, -2.13, 0.11], [0.13, -0.07, -2.02]]}], "infrared_active_frequencies_cm-1": [20, 37, 38, 39, 42, 48, 54, 55, 56, 62, 64, 68, 68, 70, 70, 73, 75, 79, 83, 86, 90, 94, 95, 101, 103, 118, 122, 126, 139, 141, 145, 155, 166, 168, 227, 236, 245, 352, 358, 380, 421, 435, 435, 435, 442, 455, 456, 464, 469, 495, 497, 501], "permittivity_that_each_adds": [1.43, 0.0, 0.79, 0.15, 0.0, 0.13, 0.01, 0.01, 0.05, 0.05, 0.09, 0.06, 0.01, 0.0, 0.0, 0.0, 0.12, 0.03, 0.05, 0.0, 0.0, 0.02, 0.02, 0.0, 0.02, 0.24, 0.0, 0.01, 0.01, 0.11, 0.02, 0.15, 0.54, 0.01, 0.58, 0.09, 0.38, 0.01, 0.0, 0.0, 0.0, 0.11, 0.0, 0.06, 0.32, 0.14, 0.14, 0.03, 0.0, 0.23, 0.0, 0.15], "other_optical_frequencies_cm-1": [30, 36, 43, 45, 48, 48, 49, 55, 57, 58, 58, 59, 59, 62, 64, 70, 71, 72, 73, 75, 77, 79, 80, 81, 84, 86, 90, 93, 96, 100, 103, 103, 103, 107, 109, 112, 118, 122, 132, 133, 139, 144, 144, 148, 160, 169, 172, 232, 237, 238, 251, 252, 335, 350, 356, 357, 367, 374, 388, 392, 395, 421, 424, 426, 438, 445, 447, 450, 452, 454, 455, 474, 490, 491, 493, 524, 536], "highest_polar_longitudinal_frequency_cm-1": 531}, "ground_state": {"method": "r²SCAN", "program": "dft", "energy_above_hull_meV_per_atom": 2, "magnetic_order": "none"}, "notes_on_the_results": {"notes": ["The least direct gap is only 1.21 eV in r²SCAN, whose gaps are usually too narrow, so the electronic permittivity and the figures that grow with it may be too large. In our tests r²SCAN's ε∞ was 7% above measurement in GaAs, but 29% in Cu₂O, whose band edge has d states.", "Of the 6.39 that the ions add to the mean permittivity, 1.43 comes from the vibration at 20 cm⁻¹ (kinetic energy 79% Ag, 11% Sr and 10% O), 0.79 from that at 38 cm⁻¹ (92% Ag) and 0.58 from that at 227 cm⁻¹ (89% O). The polar vibrations' mean frequency, weighted by what each adds and taken over inverse squares, is 38 cm⁻¹.", "The lowest optical vibration's kinetic energy is 79% Ag, 11% Sr and 10% O, and the highest one's 86% O and 14% Ag.", "The structure's symmetry forbids piezoelectricity."]}, "run_times": {"this_property": ["r²SCAN DFPT Γ-point phonons, permittivity and Born charges with their ground state (44 atoms, 36 k-points, further k-points of its own for the field's response): 13 min on 16 vCPUs (Intel Xeon 6975P-C).", "r²SCAN DFPT Γ-point phonons with their ground state (44 atoms, 120 k-points): 15 min on 16 vCPUs (AMD EPYC 9R45).", "Together these used 7.5 vCPU-hours."]}}